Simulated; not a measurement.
{"formula": "Ag7PS6", "space_group": "P2_13", "property": "point defect", "of": {"defect": "interstitial Cu"}, "method": {"name": "r²SCAN supercell at one k-point, searched from several starting structures in PBEsol, corrected for its size, and set against HSE06's band edges", "program": "VASP 6.6.1, with our DFT code for the band edges and the permittivity, and pydefect 0.10.1 for the correction", "known_error": "Twenty-nine levels of Ti to Cu, nearly all in tetrahedral semiconductors, were 0.2 eV from measured ones on average, but both in gaps of over 3.5 eV were 0.8 too high; formation energies were 0.5 eV off for Schottky and Frenkel pairs, nearly all in halides, and a like calculation of neutral oxygen vacancies was 0.8 eV off."}, "notes": ["Charges from +3 to −1 were calculated, in a supercell of 56 atoms whose images lie 10.4 Å apart. There, at one mean-value k-point, away from Γ, VASP relaxed twelve defect structures with PBEsol, and then, with r²SCAN, the best at each charge that the defect held. A relaxation stops, often at its first step in the second functional, once it is predicted to gain under 4 meV more in the first or 8 meV in the second, and that gain is counted. One that runs out of steps may have up to 50 meV left. The size correction (after Kumagai and Oba) uses a static permittivity of 15.8.", "The remaining notes are on the crystal's structure and ground state.", "r²SCAN puts Cu's and Ag's filled d levels too high, so such a compound's gap is typically 0.6 to 1.1 eV too narrow, and can close."], "caution": "Some of these results are doubtful; see the notes after them.", "values": {"host_band_gap_eV": 1.97, "stable_charges": [1, -1], "further_charges_may_be_stable": true, "transition_levels": [{"charges": "+1/-1", "above_valence_band_eV": 1.93, "below_conduction_band_eV": 0.04}], "formation_energy_with_fermi_level_at_valence_band_top_eV": {"+1": -0.36, "-1": 3.5}, "formation_energy_with_fermi_level_in_mid_gap_eV": 0.62, "growth_for_these_energies": {"favours_the_defect": "most", "chemical_potentials_from_elements_at_0_K_eV": {"Cu": -0.22}, "in_equilibrium_with": ["elemental Ag", "solid Ag₂S from the Materials Project", "solid Cu₃PS₄ from the Materials Project"]}}, "structure": {"cell": {"a": 10.433}, "sites": [["Ag", "4a", 0.0983, 0.0983, 0.0983], ["Ag", "12b", 0.016, 0.3499, 0.3226], ["Ag", "12b", 0.0265, 0.762, 0.7608], ["P", "4a", 0.4982, 0.4982, 0.4982], ["S", "4a", 0.2317, 0.2317, 0.2317], ["S", "4a", 0.6132, 0.6132, 0.6132], ["S", "4a", 0.9655, 0.9655, 0.9655], ["S", "12b", 0.1065, 0.6219, 0.1153]], "relaxed_in": "r²SCAN", "starting_structure": "a calculated one from the Materials Project"}, "ground_state": {"method": "r²SCAN", "program": "our DFT code", "energy_above_hull_meV_per_atom": 0, "magnetic_order": "none"}, "notes_on_the_results": {"notes": ["Aligned by the mean electrostatic potential, HSE06's valence-band top lies 0.50 eV below r²SCAN's, and its conduction-band bottom 0.15 eV above r²SCAN's, whose gap is 1.32 eV with the supercell's settings. Unless it is said below, a deep level stays put while those edges move, so its depth changes by that edge's shift.", "The level (+1/−1) takes more than one electron at once, but there the charge 0 lies 0.02 eV higher by a hydrogen-like estimate, so near that a negative U isn't shown.", "At a charge of +1, it has 3 S at 2.21 to 2.50 Å and 1 Ag at 2.63 Å, and one Ag atom has moved 1.4 Å away from it. At a charge of −1, it has 4 S at 2.21 to 2.42 Å and 3 Ag at 2.64 to 2.67 Å, and one S atom has moved 0.9 Å towards it.", "From its element at 0 K, whatever else that would form, it costs 0.22 eV less.", "At a charge of −1 at least one starting structure didn't settle, or rearranged the whole cell, and is left out. Where Cu has a partly filled d or f shell, its levels are less sure, since r²SCAN misplaces such a shell.", "With the Fermi level less than 0.36 eV above the valence-band top its energy is below zero, so it would form until it had pushed the Fermi level back.", "The level (+1/−1) lies so near the conduction-band bottom that the charge −1 may not be stable. Only its likeliest places were calculated, so a lower one may have been missed. Only the nearest neighbours are listed, so longer bonds may be left out."]}, "run_times": {"this_property": ["Our DFT code, r²SCAN single point (56 atoms, 3×3×3 k-mesh): 22 s on 16 vCPUs (AMD EPYC).", "Our DFT code, HSE06 single point with band energies (56 atoms, 4 k-points, bands at 2 k-points): 5.5 min on 32 vCPUs (AMD EPYC).", "Our DFT code, r²SCAN single point with band energies (56 atoms, 3×3×3 k-mesh, bands at 4 k-points): 27 s on 16 vCPUs (AMD EPYC).", "Our DFT code, r²SCAN DFPT Γ-point phonons, permittivity and Born charges with their ground state (56 atoms, 3×3×3 k-mesh, further k-points of its own for the field's response): 13 min on 16 vCPUs (AMD EPYC).", "Our DFT code, r²SCAN DFPT Γ-point phonons with their ground state (56 atoms, 5×5×5 k-mesh): 32 min on 16 vCPUs (AMD EPYC).", "pydefect, finite-size charge corrections, 11 runs: 2 to 3 s each on 4 vCPUs, summing to 23 s.", "Its runs, timed or not, include those on the perfect crystal, and any on an element, but not those behind its hull of competing phases."]}}